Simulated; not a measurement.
{"material": "amorphous As₂₄Sn₁₀Se₆₆", "family": "selector and phase-change alloys", "design": {"base": "Se", "second": "As", "second_percent": 24, "third": "Sn", "third_percent": 10, "fourth": null, "fourth_percent": 0}, "nominal_atomic_percent": {"As": 24.0, "Se": 66.0, "Sn": 10.0}, "method": "One cell of this glass, which learned potentials quenched from the melt and DFT then relaxed. One cell's values scatter about the glass's. The melts were cooled under a load, which was chosen to bring six trial glasses near their measured densities. So fast a quench leaves more disorder than a real glass has, and the composition may really crystallise or unmix. VASP then calculated the cells in r²SCAN+rVV10 at one k-point, without spin. A cell counts as relaxed if no force is over 0.15 eV/Å. A learned potential proposes how the ions follow a strain or a field, and directions in which it slides are pinned. That can leave one cell's modulus a fifth too high. The moduli are Voigt's averages, an upper bound. Neighbours are counted within 0.4 Å of the sum of their covalent radii but not across four-membered rings, and their means are over the atoms. The mean bond length averages each kind of bond's median. The formation energy is from the elements' crystals and molecules, whose runs had their own cutoff and k-meshes, with no correction. The electrons' responses are plain r²SCAN's. The spectrum is of independent electrons on a finer mesh, with the empty bands raised by HSE06's shift. Tauc's line is fitted where α is 100,000 to 400,000 per cm. The index is at 1550 nm, from that spectrum alone. The index leaves out the defects' absorption, below the Tauc gap or under 0.25 eV in r²SCAN. A nearly gapless cell's index can be a fifth from the others'.", "check_against_measurements": {"summary": "Against measurements on chalcogenide films and glasses, this method's mean error, and its root-mean-square error in a change, were: density 3% low and 4% (32 cases, and 1 with no value); Young's modulus 14% low and 20% (32 cases); index 7% high and 11% (18 cases); dielectric constant κ 4% high and 24% (8 cases, and 2 with no value); Tauc gap 22% low and 29% (27 cases). Over amorphous materials of all sorts, they were 1% high and 2% for 50 bond lengths, and 1% high and 13% for 53 coordination numbers. Between like materials the Tauc gap did no better than predicting no change. There were too few cases to judge dielectric constant κ. No formation energy or thermal conductivity was compared.", "properties": {"density": {"bar": "met", "least_change_taken_as_resolved": "10%"}, "Young's modulus": {"bar": "missed, with an error in a change of 20%, against a bar of 13% and 44% for predicting no change", "least_change_taken_as_resolved": "22%"}, "refractive index": {"bar": "missed, with an error in a change of 11%, against a bar of 3.5% and 22% for predicting no change", "least_change_taken_as_resolved": "13%"}, "mean bond length": {"bar": "missed, with an error in a change of 2.7% among films, against a bar of 2% and 22% for predicting no change", "least_change_taken_as_resolved": "4%"}, "mean coordination number": {"bar": "missed, with an error in a change of 13% (15% among films), against a bar of 10% and 69% for predicting no change", "least_change_taken_as_resolved": "17%"}}, "failed": {"Tauc gap, between like materials": "an error in a change of 29%, against a bar of 9% and 24% for predicting no change"}}, "atoms_in_the_cell": {"As": 24, "Se": 66, "Sn": 10}, "density_g_per_cm3": 4.53, "youngs_modulus_gpa": 17.119, "mean_coordination": 2.52, "mean_bond_length_angstrom": 2.483, "formation_energy_ev_per_atom": -0.092, "static_dielectric_constant": 13.802, "refractive_index": 2.878, "tauc_gap_ev": 1.489, "bulk_modulus_gpa": 13.427, "shear_modulus_gpa": 6.648, "electronic_dielectric_constant": 7.976, "hse06_gap_between_levels_at_gamma_ev": 1.292, "failures": [], "structure_from_the_learned_potential": {"cubic_cell_side_angstrom": 14.365, "positions_angstrom": {"As": [[11.683, 7.202, 9.094], [2.137, 4.193, 10.367], [9.813, 0.189, 10.02], [6.863, 9.678, 6.795], [12.111, 4.548, 0.252], [4.237, 2.085, 6.118], [5.771, 12.558, 14.288], [2.127, 11.919, 5.868], [1.836, 0.92, 9.806], [11.276, 7.526, 1.888], [11.391, 14.235, 5.964], [10.785, 5.766, 11.759], [6.585, 4.57, 6.602], [7.31, 6.234, 1.758], [1.063, 3.757, 1.567], [7.401, 2.13, 10.23], [4.943, 13.427, 4.872], [8.039, 3.348, 3.9], [4.645, 4.876, 14.163], [9.976, 10.908, 5.958], [4.174, 4.553, 3.638], [11.988, 11.09, 2.667], [11.337, 13.182, 0.01], [7.695, 8.49, 13.071]], "Se": [[5.404, 1.275, 4.096], [2.796, 13.053, 3.868], [12.797, 0.443, 4.103], [0.507, 13.514, 6.705], [12.665, 5.82, 6.531], [0.233, 2.656, 10.147], [8.99, 5.024, 10.303], [6.193, 0.033, 10.57], [7.704, 9.218, 3.38], [8.042, 9.573, 9.011], [3.523, 2.517, 9.196], [9.06, 5.421, 3.176], [1.588, 5.699, 8.68], [5.951, 12.166, 2.284], [3.713, 8.395, 3.608], [14.241, 3.897, 13.597], [2.324, 12.371, 0.087], [1.916, 4.302, 4.598], [8.855, 6.721, 14.282], [12.794, 12.352, 6.57], [5.348, 6.033, 5.143], [5.232, 3.789, 12.077], [12.476, 4.235, 2.623], [9.274, 1.783, 11.734], [12.26, 13.327, 12.126], [0.77, 1.423, 1.907], [13.492, 8.728, 8.61], [10.773, 8.129, 11.291], [7.796, 11.826, 6.241], [10.923, 9.771, 0.926], [4.804, 7.849, 8.249], [9.908, 2.777, 5.285], [5.933, 8.845, 0.344], [3.242, 3.11, 0.72], [4.023, 10.649, 11.445], [12.723, 5.412, 10.32], [0.615, 12.221, 9.869], [6.15, 7.344, 11.664], [2.124, 8.487, 5.345], [9.695, 8.889, 4.533], [5.73, 0.566, 0.32], [6.517, 4.054, 1.11], [13.306, 7.689, 3.242], [3.254, 6.459, 2.38], [0.684, 10.273, 4.878], [12.158, 0.617, 9.5], [8.116, 12.023, 13.739], [2.455, 0.466, 12.159], [4.832, 10.273, 7.812], [10.214, 9.768, 8.145], [2.682, 6.883, 12.375], [8.66, 1.398, 8.271], [8.354, 6.245, 6.802], [10.104, 12.6, 3.092], [12.796, 6.851, 0.128], [0.069, 9.679, 12.694], [8.729, 1.801, 2.193], [11.471, 1.233, 0.19], [1.955, 2.077, 5.374], [5.498, 4.966, 8.723], [2.346, 10.167, 0.875], [13.306, 12.451, 1.173], [12.368, 1.582, 7.381], [11.071, 11.583, 11.023], [12.578, 7.915, 5.458], [4.233, 14.281, 7.11]], "Sn": [[10.412, 4.41, 7.518], [11.2, 1.992, 2.833], [2.339, 8.001, 9.872], [13.283, 10.37, 10.559], [7.276, 6.836, 9.36], [8.334, 11.213, 1.805], [3.754, 8.964, 13.347], [1.713, 11.583, 12.065], [14.166, 1.149, 13.803], [4.897, 1.258, 12.39]]}}, "structure_relaxed_by_dft": {"cubic_cell_side_angstrom": 14.43, "positions_angstrom": {"As": [[11.961, 7.333, 8.792], [2.134, 4.223, 10.28], [9.871, 0.371, 10.206], [6.947, 9.598, 6.664], [12.238, 4.576, 0.364], [4.057, 2.157, 6.284], [5.759, 12.551, 14.39], [2.232, 11.964, 5.542], [1.81, 0.852, 9.937], [11.281, 7.616, 1.941], [11.574, 14.129, 6.001], [11.172, 5.98, 11.749], [6.476, 4.381, 6.751], [7.425, 6.144, 1.669], [1.14, 3.817, 1.61], [7.5, 2.446, 10.446], [4.903, 13.655, 4.858], [8.217, 3.359, 4.003], [4.759, 4.821, 14.29], [10.043, 10.903, 5.762], [4.274, 4.572, 3.624], [12.042, 11.21, 2.469], [11.032, 13.576, 0.065], [7.78, 8.538, 13.109]], "Se": [[5.358, 1.476, 4.241], [2.817, 13.342, 3.682], [12.927, 0.329, 4.111], [0.718, 13.383, 6.841], [12.351, 6.316, 6.586], [0.24, 2.648, 10.207], [9.142, 5.207, 10.507], [6.361, 0.277, 10.618], [7.761, 9.089, 3.252], [8.194, 9.574, 8.894], [3.525, 2.436, 9.298], [9.243, 5.341, 3.036], [1.684, 5.665, 8.501], [5.998, 12.173, 2.328], [3.811, 8.383, 3.911], [14.274, 3.945, 13.618], [2.304, 12.148, 0.236], [1.902, 4.256, 4.349], [8.964, 6.76, 14.32], [13.031, 12.35, 6.724], [5.052, 5.895, 5.49], [5.106, 3.784, 12.157], [12.685, 4.188, 2.722], [9.427, 2.008, 11.899], [11.705, 13.548, 12.107], [0.804, 1.491, 1.924], [13.661, 9.055, 8.706], [10.848, 8.321, 11.603], [7.833, 11.745, 6.02], [10.93, 9.809, 0.843], [4.911, 7.822, 8.255], [10.142, 2.895, 5.355], [5.929, 8.824, 0.253], [3.348, 3.099, 0.823], [3.856, 10.723, 11.418], [12.979, 5.628, 10.201], [0.148, 12.271, 10.337], [6.293, 7.436, 11.607], [1.888, 8.556, 5.237], [9.743, 8.811, 4.441], [5.733, 0.506, 0.366], [6.744, 3.945, 0.939], [13.304, 7.809, 3.307], [3.432, 6.596, 2.458], [0.797, 10.447, 4.367], [12.208, 0.577, 9.522], [8.087, 11.98, 13.79], [2.524, 0.319, 12.279], [4.902, 10.197, 7.641], [10.338, 9.912, 8.004], [2.795, 6.8, 12.239], [8.743, 1.815, 8.405], [8.383, 5.913, 6.851], [10.121, 12.603, 3.038], [12.935, 6.889, 0.312], [0.039, 9.453, 12.925], [8.819, 1.646, 2.421], [11.57, 1.479, 0.244], [1.807, 2.141, 5.422], [5.641, 4.908, 8.945], [2.4, 9.875, 0.803], [13.116, 12.619, 0.811], [12.444, 1.502, 7.389], [10.795, 11.518, 11.396], [12.751, 8.436, 5.517], [3.982, 14.34, 7.087]], "Sn": [[10.317, 4.207, 8.028], [11.31, 2.003, 3.007], [2.347, 7.969, 9.802], [13.007, 10.173, 10.977], [7.428, 6.89, 9.301], [8.338, 11.177, 1.787], [3.825, 8.911, 13.205], [1.529, 11.473, 12.282], [14.232, 1.193, 13.87], [4.917, 1.244, 12.501]]}}, "run_times": ["melt and quench on a learned NEP in LAMMPS, and an anneal on PET-MAD-S 1.6, 6 runs (100 atoms): 1,323 to 1,416 s each on 4 vCPUs (AMD EPYC).", "r²SCAN+rVV10 relaxation in VASP, 6 runs (100 atoms): 397 to 1,847 s each on 16 vCPUs (AMD EPYC).", "r²SCAN response to a field in VASP, 4 runs (100 atoms): 1,654 to 3,135 s each on 16 vCPUs (AMD EPYC, Intel Xeon).", "r²SCAN+rVV10 force constants in VASP, 4 runs (100 atoms): 474 to 960 s each on 16 vCPUs (AMD EPYC).", "r²SCAN+rVV10 elastic constants in VASP, 6 runs (100 atoms): 665 to 1,890 s each on 16 vCPUs (AMD EPYC, Intel Xeon).", "HSE06 levels in VASP, 4 runs (100 atoms): 200 to 281 s each on 16 vCPUs (AMD EPYC, Intel Xeon).", "r²SCAN optical spectrum in VASP, 4 runs (100 atoms): 364 to 980 s each on 16 vCPUs (AMD EPYC, Intel Xeon)."]}